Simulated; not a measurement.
{"material": "amorphous Si₁₄S₅₆Te₃₀", "family": "infrared chalcogenide glasses", "design": {"base": "S", "second": "Te", "second_percent": 30, "third": "Si", "third_percent": 14, "fourth": null, "fourth_percent": 0}, "nominal_atomic_percent": {"S": 56.0, "Si": 14.0, "Te": 30.0}, "method": "One cell of this glass, which learned potentials quenched from the melt and DFT then relaxed. One cell's values scatter about the glass's. The melts were cooled under a load, which was chosen to bring six trial glasses near their measured densities. So fast a quench leaves more disorder than a real glass has, and the composition may really crystallise or unmix. The cells were relaxed in r²SCAN+rVV10 at one k-point, without spin, first by VASP and then more tightly by our DFT code, which moved this cell's atoms by up to 0.19 Å. The density, the neighbours, the spectrum and HSE06's levels are our DFT code's, of the cells as it left them. The moduli, the formation energy and any dielectric constant are VASP's, of the cells as VASP had left them. A cell counts as relaxed if no force is over 0.15 eV/Å. A learned potential proposes how the ions follow a strain or a field, and directions in which it slides are pinned. That can leave one cell's modulus a fifth too high. The moduli are Voigt's averages, an upper bound. Neighbours are counted within 0.4 Å of the sum of their covalent radii but not across four-membered rings, and their means are over the atoms. The mean bond length averages each kind of bond's median. The formation energy is from the elements' crystals and molecules, whose runs had their own cutoff and k-meshes, with no correction. The electrons' responses are plain r²SCAN's. The spectrum is our DFT code's, of independent electrons on a 2×2×2 mesh, with the empty bands raised by HSE06's shift. Tauc's line is fitted where α is 100,000 to 400,000 per cm. The index is at 1550 nm, from that spectrum alone. The index leaves out the defects' absorption, below the Tauc gap or under 0.25 eV in r²SCAN. From that cut up to the foot of the range of Tauc's fit, or to 0.2 eV above the cut if that is higher, ε₂ is capped by a curve of Tauc's form, (1 − cut/E)², which is scaled to meet the spectrum there, so that ε₂ falls to zero with no step. That shape is a choice. The cut, and the share of ε₂ that the cap keeps, are the whole glass's. A nearly gapless cell's index can be a fifth from the others'. The gap between a cell's HSE06 levels is left out where its gap at Γ in r²SCAN+rVV10 is under 0.25 eV, as such a cell may have a lower state with spin.", "check_against_measurements": {"summary": "Against measurements on chalcogenide films and glasses, this method's mean error, and its root-mean-square error in a change, were: density 3% low and 4% (32 cases, and 1 with no value); Young's modulus 14% low and 20% (32 cases); index 7% high and 11% (18 cases); dielectric constant κ 4% high and 24% (8 cases, and 2 with no value); Tauc gap 22% low and 29% (27 cases). Over amorphous materials of all sorts, they were 1% high and 2% for 50 bond lengths, and 1% high and 13% for 53 coordination numbers. Between like materials the Tauc gap did no better than predicting no change. There were too few cases to judge dielectric constant κ. No formation energy or thermal conductivity was compared. The check didn't have the cap on the spectrum, or our DFT code's relaxation, spectra and levels, so the errors with those are untested.", "properties": {"density": {"bar": "met", "least_change_taken_as_resolved": "10%"}, "Young's modulus": {"bar": "missed, with an error in a change of 20%, against a bar of 13% and 44% for predicting no change", "least_change_taken_as_resolved": "22%"}, "refractive index": {"bar": "missed, with an error in a change of 11%, against a bar of 3.5% and 22% for predicting no change", "least_change_taken_as_resolved": "13%"}, "mean bond length": {"bar": "missed, with an error in a change of 2.7% among films, against a bar of 2% and 22% for predicting no change", "least_change_taken_as_resolved": "4%"}, "mean coordination number": {"bar": "missed, with an error in a change of 13% (15% among films), against a bar of 10% and 69% for predicting no change", "least_change_taken_as_resolved": "17%"}}, "failed": {"Tauc gap, between like materials": "an error in a change of 29%, against a bar of 9% and 24% for predicting no change"}}, "atoms_in_the_cell": {"S": 56, "Si": 14, "Te": 30}, "density_g_per_cm3": 3.404, "youngs_modulus_gpa": null, "mean_coordination": 2.32, "mean_bond_length_angstrom": 2.304, "formation_energy_ev_per_atom": -0.191, "refractive_index": 2.68, "tauc_gap_ev": 1.176, "bulk_modulus_gpa": null, "shear_modulus_gpa": null, "hse06_gap_between_levels_at_gamma_ev": null, "failures": ["It gave no response to a field. As VASP had left it, its gap in r²SCAN is under 0.25 eV, which is too narrow for a finite field."], "structure_from_the_learned_potential": {"cubic_cell_side_angstrom": 14.202, "positions_angstrom": {"S": [[9.858, 7.609, 12.742], [6.341, 0.99, 3.006], [4.899, 2.364, 3.547], [9.253, 7.174, 2.044], [8.451, 1.992, 6.951], [2.098, 9.347, 5.021], [3.74, 1.964, 9.31], [13.094, 7.802, 9.065], [5.437, 10.92, 1.395], [6.907, 5.05, 3.428], [3.347, 13.394, 5.977], [0.855, 2.039, 11.981], [3.947, 4.268, 13.908], [11.257, 3.224, 4.546], [11.584, 11.674, 6.368], [9.021, 11.01, 8.397], [4.24, 10.66, 7.487], [13.952, 7.634, 2.797], [5.137, 3.249, 10.363], [11.245, 5.159, 10.552], [3.422, 4.638, 7.748], [10.724, 4.816, 14.165], [8.769, 7.573, 9.559], [0.634, 5.163, 9.749], [12.105, 2.424, 8.631], [11.794, 1.854, 12.175], [4.856, 8.103, 4.201], [6.963, 5.021, 7.774], [4.148, 6.748, 5.599], [9.516, 1.719, 1.668], [0.239, 2.689, 3.595], [1.695, 10.815, 9.905], [8.254, 2.433, 12.402], [0.557, 6.303, 6.256], [10.48, 8.492, 6.607], [6.886, 8.591, 7.14], [6.349, 13.432, 7.835], [13.756, 13.446, 13.777], [13.292, 6.674, 12.526], [2.324, 7.042, 13.642], [5.754, 3.884, 4.627], [2.343, 5.363, 2.73], [3.97, 2.656, 7.39], [0.421, 4.227, 0.391], [2.396, 7.927, 8.355], [11.087, 11.269, 8.297], [13.137, 13.686, 10.382], [7.24, 5.56, 14.014], [1.569, 12.614, 8.846], [9.831, 0.076, 9.772], [6.348, 11.783, 4.842], [5.301, 6.797, 9.902], [0.259, 9.691, 12.628], [13.048, 5.8, 3.194], [0.948, 10.597, 6.213], [4.696, 12.386, 11.23]], "Si": [[5.18, 12.298, 6.469], [2.277, 5.29, 0.586], [8.858, 8.939, 7.904], [11.267, 6.027, 12.511], [11.686, 1.011, 10.209], [13.11, 6.185, 10.471], [13.518, 0.569, 12.202], [2.28, 7.596, 6.24], [6.973, 7.007, 8.571], [0.399, 4.46, 2.524], [5.174, 4.881, 8.958], [2.491, 11.809, 7.115], [0.613, 6.774, 8.333], [9.212, 6.335, 0.132]], "Te": [[3.859, 8.877, 0.455], [9.033, 2.233, 4.001], [7.788, 13.443, 13.734], [5.67, 10.292, 10.531], [8.449, 2.01, 9.376], [9.442, 6.696, 5.341], [7.496, 9.025, 2.025], [11.603, 14.069, 5.889], [0.122, 0.216, 6.12], [10.785, 4.572, 6.469], [2.97, 0.91, 12.291], [9.287, 11.323, 2.476], [7.169, 1.908, 0.788], [5.346, 6.755, 2.21], [7.587, 4.653, 11.805], [11.349, 9.866, 3.42], [8.779, 11.064, 12.21], [12.628, 8.905, 1.182], [6.368, 0.002, 11.531], [0.224, 2.205, 8.089], [7.92, 13.978, 6.03], [3.731, 1.997, 0.51], [4.02, 11.925, 3.067], [12.433, 10.308, 11.541], [6.513, 9.369, 12.977], [14.061, 0.999, 1.576], [1.913, 11.432, 12.243], [11.089, 11.397, 13.738], [14.106, 12.867, 3.051], [1.666, 11.155, 1.648]]}}, "structure_relaxed_by_dft": {"cubic_cell_side_angstrom": 14.317, "positions_angstrom": {"S": [[10.061, 7.664, 12.808], [6.22, 0.831, 3.183], [4.866, 2.244, 3.791], [9.873, 7.319, 2.055], [8.586, 2.181, 7.162], [2.533, 9.366, 4.943], [3.739, 1.938, 9.635], [13.207, 7.818, 8.831], [5.345, 10.707, 2.525], [7.084, 4.688, 3.543], [3.398, 13.458, 5.703], [0.782, 1.998, 12.097], [4.06, 4.498, 14.029], [11.135, 3.236, 4.405], [11.954, 11.116, 7.346], [8.717, 11.03, 8.297], [4.332, 11.036, 7.643], [13.995, 7.767, 3.202], [5.138, 3.179, 10.681], [11.342, 5.255, 10.509], [3.453, 4.608, 8.034], [11.104, 4.91, 14.181], [8.802, 7.663, 9.615], [0.586, 5.176, 9.566], [12.074, 2.272, 8.448], [11.873, 2.016, 12.046], [5.414, 7.814, 4.471], [6.95, 4.998, 8.159], [4.333, 6.573, 5.744], [9.361, 1.231, 1.896], [0.151, 2.857, 3.413], [1.411, 11.048, 9.679], [8.264, 2.292, 12.807], [0.777, 6.387, 6.118], [10.005, 8.498, 6.328], [6.563, 8.544, 7.466], [6.157, 14.002, 7.936], [13.452, 13.652, 13.941], [13.506, 6.792, 12.344], [2.427, 7.384, 13.829], [5.879, 3.674, 4.863], [2.367, 5.578, 2.697], [3.988, 2.616, 7.715], [0.524, 4.518, 0.252], [2.466, 8.005, 8.339], [10.698, 11.216, 8.939], [13.149, 13.786, 10.466], [7.621, 5.6, 0.033], [1.326, 12.762, 8.508], [9.801, 0.092, 9.923], [6.743, 12.26, 5.172], [5.302, 6.749, 10.314], [0.194, 9.933, 12.524], [13.139, 5.886, 3.127], [1.186, 10.576, 5.973], [4.554, 12.441, 11.678]], "Si": [[5.215, 12.667, 6.558], [2.37, 5.548, 0.546], [8.621, 8.932, 7.888], [11.492, 6.119, 12.469], [11.723, 1.006, 10.171], [13.217, 6.249, 10.306], [13.482, 0.608, 12.27], [2.526, 7.638, 6.229], [6.904, 7.008, 8.906], [0.449, 4.657, 2.393], [5.16, 4.855, 9.325], [2.543, 11.943, 6.945], [0.682, 6.831, 8.199], [9.603, 6.416, 0.152]], "Te": [[3.877, 8.868, 0.993], [8.985, 1.913, 4.147], [7.793, 13.22, 13.832], [5.206, 10.182, 11.067], [8.453, 2.051, 9.537], [8.843, 6.544, 5.421], [8.054, 8.96, 2.212], [11.724, 13.332, 6.226], [14.03, 0.264, 5.749], [10.622, 4.577, 6.271], [2.886, 0.949, 12.657], [9.475, 11.458, 2.209], [7.077, 1.729, 0.855], [5.681, 6.534, 2.455], [7.752, 4.549, 12.184], [12.026, 10.987, 3.061], [8.667, 10.977, 12.282], [13.315, 9.199, 1.373], [6.303, 14.131, 11.69], [0.069, 2.037, 7.904], [8.099, 14.06, 6.426], [3.656, 2.289, 0.626], [4.548, 12.525, 1.277], [12.508, 10.198, 11.196], [6.156, 9.36, 13.48], [13.75, 1.175, 1.466], [1.56, 11.85, 12.01], [11.178, 11.344, 13.333], [1.657, 14.17, 2.45], [1.875, 11.724, 1.152]]}}, "structure_as_vasp_had_left_it": {"cubic_cell_side_angstrom": 14.3, "positions_angstrom": {"S": [[10.02, 7.663, 12.784], [6.182, 0.833, 3.197], [4.839, 2.237, 3.822], [9.823, 7.318, 2.04], [8.607, 2.125, 7.144], [2.492, 9.35, 4.93], [3.734, 1.934, 9.636], [13.185, 7.826, 8.847], [5.291, 10.616, 2.573], [7.061, 4.656, 3.528], [3.445, 13.416, 5.707], [0.764, 2.008, 12.114], [4.02, 4.49, 14.039], [11.153, 3.187, 4.388], [11.972, 11.143, 7.227], [8.766, 10.982, 8.248], [4.356, 10.968, 7.616], [13.871, 7.806, 3.226], [5.142, 3.181, 10.655], [11.353, 5.238, 10.52], [3.44, 4.584, 8.019], [11.054, 4.911, 14.17], [8.837, 7.604, 9.547], [0.611, 5.214, 9.613], [12.083, 2.281, 8.493], [11.83, 1.965, 12.082], [5.385, 7.774, 4.463], [6.945, 4.963, 8.105], [4.295, 6.551, 5.73], [9.324, 1.229, 1.878], [0.134, 2.907, 3.406], [1.45, 11.035, 9.692], [8.205, 2.293, 12.788], [0.744, 6.381, 6.137], [10.066, 8.455, 6.281], [6.616, 8.516, 7.402], [6.216, 13.909, 7.929], [13.467, 13.616, 13.947], [13.464, 6.824, 12.367], [2.428, 7.375, 13.739], [5.874, 3.666, 4.868], [2.3, 5.668, 2.668], [3.956, 2.592, 7.713], [0.483, 4.54, 0.24], [2.462, 8.008, 8.325], [10.751, 11.189, 8.84], [13.166, 13.771, 10.467], [7.571, 5.604, 0.01], [1.391, 12.744, 8.527], [9.81, 0.057, 9.912], [6.767, 12.189, 5.145], [5.322, 6.748, 10.243], [0.195, 9.921, 12.514], [13.06, 5.921, 3.106], [1.187, 10.572, 5.986], [4.549, 12.439, 11.625]], "Si": [[5.255, 12.597, 6.545], [2.326, 5.571, 0.521], [8.674, 8.887, 7.832], [11.46, 6.124, 12.469], [11.719, 0.986, 10.189], [13.207, 6.268, 10.332], [13.471, 0.595, 12.284], [2.497, 7.628, 6.22], [6.931, 6.976, 8.84], [0.403, 4.706, 2.376], [5.164, 4.843, 9.284], [2.577, 11.91, 6.948], [0.676, 6.842, 8.215], [9.552, 6.417, 0.142]], "Te": [[3.861, 8.842, 0.958], [8.983, 1.903, 4.134], [7.769, 13.232, 13.816], [5.256, 10.2, 11.016], [8.46, 2.012, 9.515], [8.902, 6.495, 5.397], [7.988, 8.945, 2.215], [11.786, 13.404, 6.181], [14.128, 0.326, 5.81], [10.66, 4.519, 6.266], [2.869, 0.962, 12.669], [9.365, 11.477, 2.207], [7.024, 1.735, 0.864], [5.647, 6.497, 2.448], [7.73, 4.552, 12.145], [11.936, 11.059, 3.042], [8.645, 10.998, 12.234], [13.215, 9.246, 1.381], [6.267, 14.164, 11.686], [0.109, 2.085, 7.994], [8.131, 13.991, 6.388], [3.6, 2.296, 0.673], [4.487, 12.518, 1.461], [12.499, 10.217, 11.187], [6.203, 9.404, 13.449], [13.774, 1.179, 1.493], [1.586, 11.833, 12.028], [11.16, 11.432, 13.284], [1.633, 14.041, 2.512], [1.871, 11.625, 1.111]]}}, "notes_on_the_results": {"why_null": "Values of hse06_gap_between_levels_at_gamma_ev that aren't known to be sound are left out. Values of youngs_modulus_gpa, bulk_modulus_gpa and shear_modulus_gpa that aren't known to be sound are left out."}, "run_times": ["melt and quench on a learned NEP in LAMMPS, and an anneal on PET-MAD-S 1.6, 6 runs (100 atoms): 1,038 to 1,184 s each on 4 vCPUs (AMD EPYC).", "r²SCAN+rVV10 relaxation in our DFT code, 6 runs (100 atoms): 71 to 417 s each on 8 vCPUs (AMD EPYC, Intel Xeon).", "r²SCAN optical spectrum and HSE06 levels in our DFT code, 6 runs (100 atoms): 78 to 183 s each on 16 vCPUs (AMD EPYC)."]}